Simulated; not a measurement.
{"formula": "Sc4Rh2Ir", "space_group": "R-3m", "property": "optical response and colour of a metal", "method": {"name": "r²SCAN", "program": "dft", "known_error": "In our tests on 21 metals, its reflectance near 633 nm missed the measured one by 4 percentage points in the median, but by 19 to 28 in copper, TiN and AuAl₂, and in an earlier test by 38 in VN."}, "notes": ["The spectrum is that of independent particles, without local fields or spin–orbit coupling. The free electrons' damping isn't calculated, but taken as 0.1 eV. The transitions between bands are smeared by 0.1 eV, and their lifetimes, which would smooth peaks and dips, are left out.", "A reflectance is a flat surface's at normal incidence, and the colour is that of its mirror reflection in daylight. They and ε are means over polarisations. The film is free-standing and has that mean ε, and the sunlight is AM1.5G. The sphere is far smaller than the wavelength, and a value for a range is a mean over photon energy.", "The lowest plasmon is taken as the first energy at which ε₁ rises through zero with an ε₂ under 2, or under 5 if that zero is sharp. The strongest peak of energy loss can lie far higher. Over 8 eV ε₁ often grazes zero, so the plasmon can be many eV wide, and another zero could have counted. Its energy hasn't been tested against measurement."], "values": {"unscreened_plasma_energy_of_free_electrons_eV": 3.63, "least_unscreened_plasma_energy_over_polarisations_eV": 3.53, "polarisation_of_plasmon_and_onset": "none, as they are those of the mean ε", "lowest_plasmon_eV": 11.21, "interband_onset_eV": null, "reflectance_percent": {"450 nm": 40, "550 nm": 48, "633 nm": 59, "650 nm": 60}, "permittivity_at_633_nm": {"ε1": -5.8, "ε2": 17}, "interband_ε2": {"0.5 eV": 48, "0.75 eV": 40, "1 eV": 29, "1.25 eV": 31, "1.5 eV": 29, "2 eV": 16, "3 eV": 10, "5 eV": 11}, "plasmonic_quality_−ε1/ε2_at_633_nm": 0.34, "colour_CIELAB": {"L*": 76, "a*": 6, "b*": 11, "C*": 13}, "sunlight_absorbed_by_an_opaque_piece_percent": 44, "daylight_through_a_10_nm_film_percent": 34, "width_of_hyperbolic_range_eV": 0.0, "absorption_of_a_small_sphere_in_water_um2_per_um3": {"400 to 700 nm": 19, "700 to 1350 nm": 5.0}, "mean_interband_ε2_from_800_to_2500_nm": 34}, "structure": {"cell": {"a": 4.515, "c": 22.156}, "sites": [["Sc", "6c", 0, 0, 0.126], ["Sc", "6c", 0, 0, 0.3771], ["Rh", "6c", 0, 0, 0.2516], ["Ir", "3a", 0, 0, 0]], "relaxed_in": "r²SCAN", "starting_structure": "a calculated one from the Alexandria database"}, "ground_state": {"method": "r²SCAN", "program": "dft", "energy_above_hull_meV_per_atom": 78, "magnetic_order": "none"}, "notes_on_the_results": {"notes": ["The free electrons' plasma energy is 3.63 eV (3.5 across c and 3.8 along c). The mean ε₁ first rises through zero at 1.07 eV, but with an ε₂ of 27 that is too damped to count as a plasmon. The lowest zero that is sharp, or has little loss, is the plasmon at 11.21 eV.", "Up to 8 eV, the mean ε₂ of the transitions between bands has a local peak of 19 at 4.2 eV. It is already over 1 at 0.3 eV, the lowest energy that is looked at, so no onset is given. A clear window, in which it stays under 1 just above the plasmon, is looked for only where the plasmon lies under 5 eV.", "At 633 nm, depending on the polarisation, it reflects 60% across c and 56% along c, a contrast of 4 points.", "Between 0.5 and 5 eV, a small sphere of it in water absorbs with its most prominent peak at 2.84 eV, where its cross-section for each volume is 23 μm² per μm³ and ε is 1.2 + 10i for the polarisation that absorbs most. By 5 eV that cross-section has risen further, to 47. The sphere's plasmon needs ε₁ near −3.5 and a small ε₂.", "From 1.35 eV to 1.46 eV, ε₁ is negative for one polarisation and positive for another, and that is the widest of several such stretches. But to count as hyperbolic it has to be larger in size than ε₂ in both, and no such range is 0.05 eV wide. Within that stretch it comes nearest at 1.42 eV, where ε is −2.3 + 32i across c and 2.0 + 29i along c."]}, "run_times": {"this_property": ["r²SCAN single point with independent-particle optics (7 atoms, 500 k-points, 123 bands, k·p interpolation between the k-points): 68 s on 4 vCPUs (AMD EPYC)."]}}